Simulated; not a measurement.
{"reaction": "[Ga(C₂H₇NO)(H₂O)₄]³⁺ + C₂H₇NO ⇌ [Ga(C₂H₇NO)(C₂H₈NO)(OH)(H₂O)₂]³⁺ + H₂O", "what": "Binding of C₂H₇NO, to give Ga(III) with 2 × ethanolamine, at a net charge of +3", "ligand": {"name": "ethanolamine", "as_a_neutral_molecule": "C₂H₇NO", "SMILES_without_its_movable_protons,_and_with_its_donors_numbered": "[NH2:1]CC[O-:2]"}, "about": "An equilibrium in water at 25 °C and infinite dilution, of the sort that decides what wet etches, cleans and polishes dissolve and keep in solution. A complex here has one central atom, and is given in its lowest form found, with whatever number of bound waters that has. Ions and ligands are crossed to fill series, so many of these species would really precipitate, polymerise or react further, or form too slowly to be seen, and none of that is considered.", "series": ["Binding of C₂H₇NO, to give M(III) with 2 × ethanolamine, at a net charge of +3", "Binding of L, with a charge of 0, to give Ga(III) with 2 × L, at a net charge of +3", "Binding of C₂H₇NO, to give Ga(III) with n × ethanolamine, at a net charge of +3"], "method": {"solvent": "There are two models of the water, both inside a continuum. The fuller one gives each solute 12 explicit outer waters, beyond any that are bound to its centre. The other has no outer waters. The continuum has no hydrogen bonds, and hydrates small or highly charged ions too weakly, so without outer waters a reaction that neutralises charge is often too favourable by many powers of ten.", "structures": "The learned potential OrbMol-v2, with a cheap continuum and corrections from DFT, searched the number of bound waters, the donors, the protons' places, the shape and the conformation. The lowest forms were then relaxed in B3LYP-D4 by PySCF, in C-PCM water with SMD's radii, with def2-SVP on H to F, def2-TZVP on heavier atoms (less the main groups' f functions), and diffuse functions on N, chalcogens and halogens. They were ranked by their free energy in ωB97M-V, the main method, less 8 kJ/mol for each bound water, which is our estimate of its gain from outer waters. The lowest was given outer waters, as were any close second and any likely form with one or two more bound waters, which may last only among outer ones. The lowest of those was then taken, by that method and the potential's vibrations, or by DFT's own where those were in doubt. It's used in every method. The model with no outer waters uses the form from which that cluster was begun, which needn't be its own lowest. Except under its clusters, a species is described below as it is with no outer waters.", "outer_waters": "The learned potential searched about 250 arrangements of the outer waters on that form, and B3LYP-D4 relaxed the whole of the likeliest cluster in which the solute keeps its protons and ligands. Its vibrations are from one-sided differences of DFT's forces, less the potential's estimate of their anharmonic error. A solute X has the chemical potential of X(H₂O)₁₂, less that of (H₂O)₁₂ at a twelfth of the liquid's concentration. One minimum so stands for the liquid's many arrangements. Bound waters may come off as it relaxes, which leaves more than 12 outer ones, and those further ones are subtracted at water's own chemical potential. The solute's conformation isn't searched again among the waters, so it may keep an inner hydrogen bond that they would really open. A free ligand, or an ion with only water's ligands, usually has the mean of two or three independent searches. Any CCSD(T) value with outer waters is ωB97M-V's, plus what CCSD(T) changes in the reaction without them, in which each proton is for this counted as H₃O⁺ less H₂O. There is none if a species has another form among the waters.", "free_energies": "All methods share the terms for nuclear motion: a rigid rotor with B3LYP-D4's unscaled harmonic vibrations, from differences of its forces, with Grimme's free-rotor entropy for modes under about 100 cm⁻¹. Small imaginary wavenumbers, which waters' nearly free turns often give, count as real. The terms include the spin's multiplicity and the symmetry number, which for a complex and its clusters is that of its donors on the nearest ideal polyhedron, halved if it's chiral and its ligand isn't. A linear complex has the whole molecule's, if that is larger. Other forms, conformers and orbital degeneracy aren't counted. Solutes are at 1 mol/L, and water is the pure liquid.", "energies": "Final energies are single points by PySCF, in the def2-TZVPD basis with density fitting, in SMD's continuum of water at 25 °C, with SMD18's radii for Br and I and at least 2 Å for each metal. Elements past Kr have def2's scalar-relativistic core potentials, and there is no other relativity, no spin–orbit coupling and no counterpoise correction. The second continuum is C-PCM, with 1.2 times the van der Waals radii (1.32 Å for H, and at least 2.4 Å for metals) and no surface tensions. The values in a vacuum are on the same structures. There most ions with two or more negative charges don't bind their last electrons, which only the basis holds in.", "water": "With outer waters, a water molecule's chemical potential is the step from (H₂O)₁₂ to (H₂O)₁₃, by the means of about 16 searches of each. Without them, it's that of one molecule in the continuum, at 55.34 mol/L.", "properties": "Charges, spins and Wiberg's bond orders are of ωB97M-V's orbitals in SMD, in intrinsic atomic orbitals that are built on the free atoms' Hartree–Fock orbitals. The frontier levels are that calculation's too, where the lowest empty one is often a diffuse state, and the dipole is about the centre of mass.", "tests": "Of 464 species that were searched again with twice the starts, 13 came out over 14 kJ/mol lower with outer waters, which is 2.5 powers of ten in a constant, and 13 as much higher. The largest fall was 25 kJ/mol. Of 925 searches of outer waters on ions that had several, 1 ended over 25 kJ/mol above their middle one, or the lower of two. Such a stray is left out, but wouldn't be noticed in a complex with a ligand, which nearly always has only one. In 189 reactions with no outer waters, ωB97M-V/def2-QZVPPD was 2.9 kJ/mol from the main method on average (4.2% of their free energies' mean size). In 189 reactions with no outer waters, ωB97M-V by Psi4 was 0.9 kJ/mol from the main method on average (1.3% of their free energies' mean size).", "runs": "The runs below include those on rival forms, whose warnings needn't apply to the forms that are used."}, "results": [{"model": "with 12 outer waters", "equation": "[Ga(C₂H₇NO)(H₂O)₄]³⁺ + C₂H₇NO ⇌ [Ga(C₂H₇NO)(C₂H₈NO)(OH)(H₂O)₂]³⁺ + H₂O", "known_error": "Against 553 binding constants that were measured, or follow from measured constants, ωB97M-V's values with 12 outer waters were 2.5 powers of ten off on average (50% of their mean size), with a mean error of +1.8. The other methods' average misses were: PBE0-D3(BJ) 3.3, r²SCAN-D4 2.9, CCSD(T) 2.5 (on 131). Between like-charged cases that differ only in the ion or the ligand, the 2741 changes were off by 67% of their measured mean size, and 92% of the 1754 of a power of ten or more had the right sign. Within one oxidation state, the 2708 changes were off by 67% of their measured mean size, and 92% of the 1736 of a power of ten or more had the right sign. The check of ωB97M-V, whose marks were 2 powers of ten, 50% and 85%, was missed. For the 172 with a ligand that we class, like this one, as binding by two donors, the mean error was +2.3, with a standard deviation of 1.8. For the 7 with this ion, the mean error was +3.3, with a standard deviation of 3.2. Too few have this case's charges or this ligand to give an error for those.", "scatter": "Independent searches of one solute's outer waters scatter by about 6 kJ/mol, which here is a standard deviation of about 1.5 in the value.", "log₁₀ K of binding": {"ωB97M-V": 3.3, "PBE0-D3(BJ)": 4.3, "r²SCAN-D4": 2.6}, "agreement": "The 3 methods agree in sign, and span 1.7, or 52% of ωB97M-V's value. They share the structures and the model of the water, whose errors aren't in that spread."}, {"model": "with no outer waters", "equation": "[Ga(C₂H₇NO)(H₂O)₄]³⁺ + C₂H₇NO ⇌ [Ga(C₂H₇NO)(C₂H₈NO)(OH)(H₂O)₂]³⁺ + H₂O", "known_error": "Against 553 binding constants that were measured, or follow from measured constants, ωB97M-V's values with no outer waters were 9.3 powers of ten off on average (185% of their mean size), with a mean error of +9.3. The other methods' average misses were: PBE0-D3(BJ) 10.0, r²SCAN-D4 10.1, LC-ωPBE-D3(BJ) 10.4, CCSD(T) 9.1 (on 188). Between like-charged cases that differ only in the ion or the ligand, the 2741 changes were off by 121% of their measured mean size, and 93% of the 1754 of a power of ten or more had the right sign. Within one oxidation state, the 2708 changes were off by 120% of their measured mean size, and 93% of the 1736 of a power of ten or more had the right sign. The check of ωB97M-V, whose marks were 2 powers of ten, 50% and 85%, was missed. For the 172 with a ligand that we class, like this one, as binding by two donors, the mean error was +9.8, with a standard deviation of 4.6. For the 7 with this ion, the mean error was +16.2, with a standard deviation of 8.6. Too few have this case's charges or this ligand to give an error for those.", "log₁₀ K of binding": {"ωB97M-V": 9.2, "PBE0-D3(BJ)": 10.2, "r²SCAN-D4": 10.0, "LC-ωPBE-D3(BJ)": 10.2}, "agreement": "The 4 methods agree in sign, and span 1.0, or 11% of ωB97M-V's value. They share the structures and the model of the water, whose errors aren't in that spread.", "in_another_continuum": {"ωB97M-V in C-PCM": 14.0}}], "free_energy's_parts_kJ_per_mol": {"ωB97M-V energy in a vacuum": -287.2, "ωB97M-V SMD solvation": 207.5, "B3LYP-D4 nuclear motion, with spin and symmetry": 27.1, "total with no outer waters": -52.7, "ωB97M-V change to the model with outer waters": 33.8, "total with 12 outer waters": -18.8}, "species": [{"species": "[Ga(C₂H₇NO)(H₂O)₄]³⁺", "spin": "singlet", "coordination_number": 6, "shape": "octahedral", "opposite_each_other": ["H₂O and H₂O", "H₂O and alcohol OH of C₂H₇NO", "H₂O and amine N of C₂H₇NO"], "bonds_to_the_centre": [{"donor": "amine N of C₂H₇NO", "B3LYP-D4_lengths_Å": [2.022], "ωB97M-V_bond_orders": [0.47]}, {"donor": "alcohol OH of C₂H₇NO", "B3LYP-D4_lengths_Å": [2.026], "ωB97M-V_bond_orders": [0.38]}, {"donor": "H₂O", "B3LYP-D4_lengths_Å": [2.001, 2.003, 2.022, 2.025], "ωB97M-V_bond_orders": [0.41, 0.41, 0.39, 0.39]}], "ωB97M-V_charges_e": {"Ga": 1.38, "C₂H₇NO": 0.6, "H₂O, on average": 0.25}, "the_ligands'_movable_protons_are_on": {"alcohol O, bound to the centre": 1}, "most_positive_proton": {"on": "O", "ωB97M-V_charge_e": 0.459, "B3LYP-D4_bond_length_Å": 0.975}, "ωB97M-V_levels_eV": {"highest filled": -11.982, "lowest empty": 0.14}, "ωB97M-V_dipole_D": 7.62, "ωB97M-V_SMD_solvation_energy_kJ_per_mol": -1894.0, "B3LYP-D4_zero_point_energy_kJ_per_mol": 536.1, "symmetry_number": 1, "searched": {"relaxations by the learned potential": 528, "constitutions ranked by DFT": 37, "forms that DFT began to relax": 9}, "other_forms": [{"form": "[Ga(C₂H₈NO)(OH)(H₂O)₄]³⁺", "spin": "singlet", "shape": "octahedral", "donors": {"alcohol OH of C₂H₈NO": 1, "OH": 1, "H₂O": 4}, "the_ligands'_movable_protons_are_on": {"amine N": 1, "alcohol O, bound to the centre": 1}, "free_energy_above_it_with_no_outer_waters_kJ_per_mol": {"ωB97M-V": 6.2, "PBE0-D3(BJ)": 4.0, "r²SCAN-D4": -1.0, "LC-ωPBE-D3(BJ)": 9.8}}, {"form": "[Ga(C₂H₇NO)(H₂O)₅]³⁺", "spin": "singlet", "shape": "octahedral", "donors": {"amine N of C₂H₇NO": 1, "H₂O": 5}, "the_ligands'_movable_protons_are_on": {"alcohol O": 1}, "free_energy_above_it_with_no_outer_waters_kJ_per_mol": {"ωB97M-V": 14.7, "PBE0-D3(BJ)": 12.3, "r²SCAN-D4": 10.1, "LC-ωPBE-D3(BJ)": 19.4}}], "forms_compared_with_outer_waters": {"about": "Each is from its own search, and as DFT left it. Their free energies are by ωB97M-V and the learned potential's vibrations, and are unsure by about 10 kJ/mol. ", "forms": [{"form": "[Ga(C₂H₇NO)(H₂O)₄]³⁺", "spin": "singlet", "shape": "octahedral", "donors": {"amine N of C₂H₇NO": 1, "alcohol OH of C₂H₇NO": 1, "H₂O": 4}, "the_ligands'_movable_protons_are_on": {"alcohol O, bound to the centre": 1}, "free_energy_kJ_per_mol": 0}, {"form": "[Ga(C₂H₈NO)(OH)(H₂O)₄]³⁺", "spin": "singlet", "shape": "octahedral", "donors": {"alcohol OH of C₂H₈NO": 1, "OH": 1, "H₂O": 4}, "the_ligands'_movable_protons_are_on": {"amine N": 1, "alcohol O, bound to the centre": 1}, "free_energy_kJ_per_mol": 24}]}, "its_clusters_with_outer_waters": [{"hydrogen_bonds_given_to_the_outer_waters": 9, "hydrogen_bonds_taken_from_them": 0, "ωB97M-V_charge_on_them_e": 0.88, "B3LYP-D4_bonds_to_the_centre_Å": {"alcohol OH of C₂H₇NO": [2.02], "amine N of C₂H₇NO": [2.059], "H₂O": [1.966, 1.997, 1.998, 2.031]}, "ωB97M-V_chemical_potential_less_that_with_no_outer_waters_kJ_per_mol": -92.8}]}, {"species": "C₂H₇NO", "spin": "singlet", "the_ligands'_movable_protons_are_on": {"alcohol O": 1}, "most_positive_proton": {"on": "O", "ωB97M-V_charge_e": 0.397, "B3LYP-D4_bond_length_Å": 0.97}, "ωB97M-V_most_negative_donor's_charge_e": -0.72, "ωB97M-V_levels_eV": {"highest filled": -9.259, "lowest empty": 1.244}, "ωB97M-V_dipole_D": 1.69, "ωB97M-V_SMD_solvation_energy_kJ_per_mol": -39.8, "B3LYP-D4_zero_point_energy_kJ_per_mol": 255.5, "symmetry_number": 1, "searched": {"relaxations by the learned potential": 132, "constitutions ranked by DFT": 2, "forms that DFT began to relax": 4}, "its_clusters_with_outer_waters": [{"hydrogen_bonds_given_to_the_outer_waters": 1, "hydrogen_bonds_taken_from_them": 3, "ωB97M-V_charge_on_them_e": -0.17, "ωB97M-V_chemical_potential_less_that_with_no_outer_waters_kJ_per_mol": 5.1}, {"hydrogen_bonds_given_to_the_outer_waters": 2, "hydrogen_bonds_taken_from_them": 3, "ωB97M-V_charge_on_them_e": -0.16, "ωB97M-V_chemical_potential_less_that_with_no_outer_waters_kJ_per_mol": 7.3}, {"hydrogen_bonds_given_to_the_outer_waters": 1, "hydrogen_bonds_taken_from_them": 2, "ωB97M-V_charge_on_them_e": -0.12, "ωB97M-V_chemical_potential_less_that_with_no_outer_waters_kJ_per_mol": 11.8}]}, {"species": "[Ga(C₂H₇NO)(C₂H₈NO)(OH)(H₂O)₂]³⁺", "spin": "singlet", "coordination_number": 6, "shape": "octahedral", "opposite_each_other": ["H₂O and alcohol OH of C₂H₇NO", "H₂O and alcohol OH of C₂H₈NO", "OH and amine N of C₂H₇NO"], "bonds_to_the_centre": [{"donor": "amine N of C₂H₇NO", "B3LYP-D4_lengths_Å": [2.037], "ωB97M-V_bond_orders": [0.46]}, {"donor": "alcohol OH of C₂H₇NO", "B3LYP-D4_lengths_Å": [2.073], "ωB97M-V_bond_orders": [0.34]}, {"donor": "alcohol OH of C₂H₈NO", "B3LYP-D4_lengths_Å": [2.085], "ωB97M-V_bond_orders": [0.34]}, {"donor": "OH", "B3LYP-D4_lengths_Å": [1.862], "ωB97M-V_bond_orders": [0.64]}, {"donor": "H₂O", "B3LYP-D4_lengths_Å": [2.043, 2.078], "ωB97M-V_bond_orders": [0.37, 0.35]}], "ωB97M-V_charges_e": {"Ga": 1.31, "C₂H₇NO": 0.57, "C₂H₈NO": 1.13, "H₂O, on average": 0.23, "OH": -0.47}, "the_ligands'_movable_protons_are_on": {"alcohol O, bound to the centre": 2, "amine N": 1}, "most_positive_proton": {"on": "O", "ωB97M-V_charge_e": 0.452, "B3LYP-D4_bond_length_Å": 0.974}, "ωB97M-V_levels_eV": {"highest filled": -11.348, "lowest empty": 0.312}, "ωB97M-V_dipole_D": 3.46, "ωB97M-V_SMD_solvation_energy_kJ_per_mol": -1695.5, "B3LYP-D4_zero_point_energy_kJ_per_mol": 738.2, "symmetry_number": 0.5, "searched": {"relaxations by the learned potential": 220, "constitutions ranked by DFT": 32, "forms that DFT began to relax": 9}, "other_forms": [{"form": "[Ga(C₂H₈NO)₂(OH)₂(H₂O)₂]³⁺", "spin": "singlet", "shape": "octahedral", "donors": {"alcohol OH of C₂H₈NO": 2, "OH": 2, "H₂O": 2}, "the_ligands'_movable_protons_are_on": {"amine N": 2, "alcohol O, bound to the centre": 2}, "free_energy_above_it_with_no_outer_waters_kJ_per_mol": {"ωB97M-V": 23.6, "PBE0-D3(BJ)": 24.8, "r²SCAN-D4": 18.9, "LC-ωPBE-D3(BJ)": 28.6}}], "B3LYP-D4_harmonic_wavenumbers_cm⁻¹": "26 72 88 93 108 126 140 151 160 179 182 196 209 213 266 277 279 308 318 331 347 355 373 392 413 435 481 492 518 530 575 585 694 707 730 843 876 877 896 897 962 1004 1013 1032 1069 1080 1136 1138 1156 1194 1230 1278 1285 1330 1340 1386 1388 1408 1428 1438 1446 1451 1453 1470 1534 1576 1595 1599 1614 1632 2740 3073 3095 3097 3101 3149 3159 3162 3172 3451 3462 3512 3529 3717 3719 3746 3753 3790 3790 3804", "B3LYP-D4_atoms_Å": "Ga 0.000 0.000 0.000; N 1.083 -1.554 0.749; C 0.764 -2.812 0.023; C 0.646 -2.500 -1.456; O -0.247 -1.363 -1.542; H 0.886 -1.666 1.748; H 2.085 -1.345 0.675; H 1.541 -3.569 0.192; H -0.191 -3.188 0.411; H 1.618 -2.226 -1.894; H 0.213 -3.347 -2.005; N -3.497 0.104 -1.256; C -3.883 -0.602 -0.002; C -2.789 -1.521 0.502; O -1.640 -0.805 1.004; H -4.227 0.766 -1.544; H -3.366 -0.559 -2.031; H -4.785 -1.196 -0.205; H -4.128 0.162 0.748; H -3.188 -2.140 1.317; H -2.415 -2.178 -0.293; O 0.320 1.102 1.690; O 1.756 0.734 -0.835; O -1.105 1.280 -0.781; H -0.277 -0.989 -2.438; H -1.862 -0.330 1.823; H 1.207 1.096 2.090; H 0.063 2.037 1.601; H 1.716 1.664 -1.121; H 2.093 0.232 -1.598; H -2.583 0.641 -1.132; H -0.697 1.692 -1.557", "its_clusters_with_outer_waters": [{"hydrogen_bonds_given_to_the_outer_waters": 9, "hydrogen_bonds_taken_from_them": 1, "ωB97M-V_charge_on_them_e": 0.61, "B3LYP-D4_bonds_to_the_centre_Å": {"alcohol OH of C₂H₇NO": [2.052], "amine N of C₂H₇NO": [2.054], "alcohol OH of C₂H₈NO": [2.086], "OH": [1.903], "H₂O": [1.982, 2.036]}, "ωB97M-V_chemical_potential_less_that_with_no_outer_waters_kJ_per_mol": -60.0}], "the_first_cluster's_B3LYP-D4_atoms_Å": "Ga 0.000 0.000 0.000; N 1.379 -1.212 0.922; C 1.152 -2.621 0.523; C 0.786 -2.660 -0.950; O -0.252 -1.685 -1.144; H 1.304 -1.126 1.944; H 2.329 -0.917 0.664; H 2.046 -3.233 0.707; H 0.326 -3.016 1.128; H 1.651 -2.401 -1.582; H 0.414 -3.655 -1.234; N -3.622 -0.688 -0.700; C -3.717 -1.187 0.698; C -2.405 -1.782 1.177; O -1.383 -0.793 1.346; H -4.478 -0.192 -0.970; H -3.483 -1.465 -1.388; H -4.501 -1.956 0.736; H -4.016 -0.348 1.340; H -2.574 -2.277 2.144; H -2.030 -2.528 0.466; O 0.324 1.526 1.223; O 1.435 0.644 -1.293; O -1.387 0.868 -0.972; H -0.446 -1.551 -2.120; H -1.456 -0.361 2.245; H 0.917 1.501 2.028; H -0.409 2.189 1.354; H 1.282 1.552 -1.665; H 2.370 0.598 -0.948; H -2.806 -0.023 -0.817; H -1.609 1.727 -0.585; O -1.103 1.333 -3.532; H -1.280 1.167 -2.554; H -1.923 1.699 -3.896; O 1.970 1.411 3.288; H 1.719 0.520 3.650; H 1.784 2.048 3.995; O -1.286 2.825 4.096; H -0.408 3.073 4.424; H -1.327 3.177 3.180; O 0.767 3.007 -2.423; H 0.112 2.562 -3.014; H 1.419 3.421 -3.009; O -0.473 4.758 -0.663; H -1.068 5.318 -1.185; H -0.052 4.147 -1.315; O -1.561 3.387 1.377; H -1.231 3.949 0.623; H -2.462 3.119 1.139; O -1.505 0.148 3.800; H -2.278 -0.141 4.308; H -1.433 1.132 3.935; O -3.112 -2.682 -2.659; H -2.374 -2.260 -3.154; H -3.818 -2.808 -3.310; O 0.980 -0.999 3.915; H 0.047 -0.697 4.019; H 1.195 -1.505 4.712; O -0.880 -1.361 -3.672; H -0.253 -1.690 -4.334; H -0.945 -0.379 -3.800; O 3.800 0.228 -0.193; H 4.595 0.063 -0.721; H 4.078 0.807 0.565; O 4.381 1.701 1.994; H 4.494 2.649 1.827; H 3.541 1.628 2.508"}], "run_times": ["a search by a learned potential (OrbMol-v2, with a cheap continuum), with single points by B3LYP-D4 in C-PCM water in PySCF, 3 runs (3 to 27 atoms): 18 to 592 s each on 8 vCPUs (AMD EPYC).", "relaxation of the likeliest forms by B3LYP-D4 in C-PCM water, in PySCF (27 atoms): 948 s on 8 vCPUs (AMD EPYC).", "a search by a learned potential (OrbMol-v2, with a cheap continuum), with single points and forces by B3LYP-D4 in C-PCM water in PySCF, 2 runs (27 to 30 atoms): 550 to 637 s each on 8 vCPUs (AMD EPYC, Intel Xeon).", "relaxation of the likeliest forms by B3LYP-D4 in C-PCM water, in PySCF, 2 runs (3 to 11 atoms): 17 to 141 s each on 4 vCPUs (AMD EPYC, Intel Xeon).", "vibrations by B3LYP-D4 in C-PCM water, in PySCF, 2 runs (3 to 11 atoms): 5 to 93 s each on 4 vCPUs (AMD EPYC).", "def2-TZVPD single points in PySCF, in four functionals in SMD water, and in ωB97M-V also in C-PCM and a vacuum, 8 runs (3 to 27 atoms): 11 to 972 s each on 4 vCPUs (AMD EPYC, Intel Xeon).", "vibrations by B3LYP-D4 in C-PCM water, in PySCF, 4 runs (24 to 32 atoms): 441 to 1,253 s each on 16 vCPUs (AMD EPYC).", "a search of outer waters by a learned potential (OrbMol-v2, with a cheap continuum), 6 runs (47 to 68 atoms): 714 to 1,382 s each on 32 vCPUs (AMD EPYC, Intel Xeon).", "relaxation with outer waters by B3LYP-D4 in C-PCM water, in PySCF, 5 runs (47 to 63 atoms): 538 to 1,657 s each on 16 vCPUs (AMD EPYC, Intel Xeon).", "def2-TZVPD single points in PySCF, in three functionals in SMD water, 3 runs (60 to 68 atoms): 762 to 1,298 s each on 32 vCPUs (AMD EPYC).", "vibrations with outer waters by B3LYP-D4 in C-PCM water, in PySCF, 10 runs (47 to 68 atoms): 1,372 to 5,080 s each on 32 vCPUs (AMD EPYC, Intel Xeon).", "def2-TZVPD single points in PySCF, in three functionals in SMD water, 3 runs (47 atoms): 525 to 558 s each on 16 vCPUs (AMD EPYC, Intel Xeon).", "a search by a learned potential (OrbMol-v2, with a cheap continuum), with single points and forces by B3LYP-D4 in C-PCM water in PySCF (35 atoms): 951 s on 16 vCPUs (AMD EPYC).", "relaxation of the likeliest forms by B3LYP-D4 in C-PCM water, in PySCF (35 atoms): 1,268 s on 16 vCPUs (AMD EPYC).", "def2-TZVPD single points in PySCF, in four functionals in SMD water, and in ωB97M-V also in C-PCM and a vacuum, 4 runs (32 to 35 atoms): 601 to 1,054 s each on 8 vCPUs (AMD EPYC, Intel Xeon).", "vibrations by B3LYP-D4 in C-PCM water, in PySCF (35 atoms): 1,828 s on 32 vCPUs (Intel Xeon).", "relaxation with outer waters by B3LYP-D4 in C-PCM water, in PySCF (68 atoms): 988 s on 32 vCPUs (AMD EPYC)."]}